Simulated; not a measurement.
{"formula": "AgHg2AlS4", "space_group": "I-42m", "property": "point defect", "of": {"defect": "Hg on Ag's site"}, "method": {"name": "r²SCAN supercell at one k-point, searched from several starting structures in PBEsol, corrected for its size, and set against HSE06's band edges", "program": "VASP 6.6.1, with our DFT code for the band edges and the permittivity, and pydefect 0.10.1 for the correction", "known_error": "This sort of defect wasn't checked systematically, but donors' levels deeper than 0.1 eV were 0.4 eV from measured ones on average, and anion vacancies' 0.6 eV; formation energies were 0.5 eV off for Schottky and Frenkel pairs, nearly all in halides, and a like calculation of neutral oxygen vacancies was 0.8 eV off."}, "notes": ["Charges from +1 to −1 were calculated, in a supercell of 48 atoms whose images lie 10.8 Å apart. There, at one mean-value k-point, away from Γ, VASP relaxed ten defect structures with PBEsol, and then, with r²SCAN, the best at each charge that the defect held. A relaxation stops, often at its first step in the second functional, once it is predicted to gain under 4 meV more in the first or 8 meV in the second, and that gain is counted. One that runs out of steps may have up to 50 meV left. The size correction (after Kumagai and Oba) uses a static permittivity of 12.3 to 17.8 by axis.", "Only the nearest neighbours are listed, so longer bonds may be left out.", "The remaining notes are on the crystal's structure and ground state.", "r²SCAN puts Cu's and Ag's filled d levels too high, so such a compound's gap is typically 0.6 to 1.1 eV too narrow, and can close."], "caution": "Some of these results are doubtful; see the notes after them.", "values": {"host_band_gap_eV": 1.57, "stable_charges": [1, 0], "transition_levels": [{"charges": "+1/0", "above_valence_band_eV": 1.56, "below_conduction_band_eV": 0.01, "kind": "shallow donor"}], "formation_energy_with_fermi_level_at_valence_band_top_eV": {"+1": -1.13, "0": 0.43}, "formation_energy_with_fermi_level_in_mid_gap_eV": -0.35, "growth_for_these_energies": {"favours_the_defect": "most", "chemical_potentials_from_elements_at_0_K_eV": {"Hg": 0.0, "Ag": -0.19}, "in_equilibrium_with": ["the phases into which the crystal would decompose, in its place", "elemental Hg", "solid AgAlS₂ from the Materials Project", "solid HgAl₂S₄ from the Materials Project"]}, "opposite_growth": {"chemical_potentials_from_elements_at_0_K_eV": {"Hg": -0.45, "Ag": -0.18}, "in_equilibrium_with": ["the phases into which the crystal would decompose, in its place", "solid HgS from the Materials Project", "solid AgS₂ (structure by analogy)", "solid Ag₂HgS₂ from Alexandria"], "adds_to_formation_energy_eV": 0.46}}, "structure": {"cell": {"a": 5.837, "c": 11.056}, "sites": [["Ag", "2a", 0, 0, 0], ["Hg", "4d", 0, 0.5, 0.25], ["Al", "2b", 0, 0, 0.5], ["S", "8i", 0.2283, 0.2283, 0.3865]], "relaxed_in": "r²SCAN", "starting_structure": "a calculated one, made by putting other elements into a structure from the Materials Project or the Crystallography Open Database and relaxing it with the learned potential PET-OMat"}, "ground_state": {"method": "r²SCAN", "program": "our DFT code", "energy_above_hull_meV_per_atom": 22, "magnetic_order": "none"}, "notes_on_the_results": {"notes": ["Aligned by the mean electrostatic potential, HSE06's valence-band top lies 0.49 eV below r²SCAN's, and its conduction-band bottom 0.21 eV above r²SCAN's, whose gap is 0.86 eV with the supercell's settings. These values leave out spin–orbit coupling, which narrows the ground state's gap by 0.03 eV. Unless it is said below, a deep level stays put while those edges move, so its depth changes by that edge's shift.", "The level (+1/0) is shallow: no deeper state of its electron was found by a search that began in PBEsol, and a hydrogen-like model with a calculated band mass of 0.16 free-electron masses binds it by under 0.01 eV.", "At a charge of +1, it has 4 S at 2.58 Å, where Ag had 4 S at 2.57 Å.", "These energies put the crystal 22 meV per atom above its competing phases of other formulas, which is within the functional's error, so it is taken as level with them, which narrows the chemical potentials' range or fixes them.", "At a charge of −1 the extra electrons spread widely from each of the search's usual starting structures that settled in PBEsol, whose conduction band lies too low. So three distorted starting structures were relaxed again at a k-point where that band lies 0.63 eV higher. The lowest structure that kept those electrons localised was relaxed in r²SCAN at the usual k-point, and kept them there too.", "With the Fermi level at the valence-band top, the formation energy is 2.84 eV at a charge of −1. By these runs that charge is never stable, and in a larger cell the defect may not keep it.", "With the Fermi level less than 1.13 eV above the valence-band top its energy is below zero, so it would form until it had pushed the Fermi level back."]}, "run_times": {"this_property": ["Our DFT code, HSE06 single point with band energies (8 atoms, 75 k-points, bands at 2 k-points): 39 s on 16 vCPUs (AMD EPYC).", "Our DFT code, r²SCAN single point with band energies (8 atoms, 5×5×5 k-mesh, bands at 4 k-points): 10 s on 4 vCPUs (AMD EPYC).", "Our DFT code, r²SCAN DFPT Γ-point phonons, permittivity and Born charges with their ground state (8 atoms, 147 k-points, 8×8×8 k-mesh for the density and further k-points of its own for the field's response): 38 s on 16 vCPUs (AMD EPYC).", "Our DFT code, r²SCAN DFPT Γ-point phonons with their ground state (8 atoms, 432 k-points): 45 s on 16 vCPUs (AMD EPYC).", "pydefect, finite-size charge corrections, 10 runs: 2 to 3 s each on 4 vCPUs, summing to 23 s.", "Its runs, timed or not, include those on the perfect crystal, and any on an element, but not those behind its hull of competing phases."]}}